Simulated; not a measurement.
{"formula": "Na2BrF8", "space_group": "C2/m", "property": "effective masses", "method": {"name": "r²SCAN without spin–orbit coupling or phonons, as the bare bands' conductivity masses, averaged over each edge's carriers at 300 K", "program": "The DFT code and BoltzTraP2 26.3.1"}, "notes": ["A carrier's mass is the harmonic mean over directions.", "The distance to the next band is the least at one k-point, among the states within 0.1 eV of the edge.", "A density-of-states mass is that of one band with both spins which would hold as many carriers.", "The moments are held in their order, which a real crystal may have lost at 300 K. Another order, even of nearly the same energy, can halve or double a heavy mass.", "Values are capped at 50 mₑ. A heavier mass is only rough, and the interpolation's noise can make it far too light.", "Coordinates of k are in the reciprocal axes of the conventional cell.", "The remaining notes are on the crystal's structure and ground state.", "Where the moments lie on non-metals, the gap in r²SCAN can be far narrower than a hybrid functional's.", "r²SCAN can choose the wrong magnetic order, or give one to a crystal that really has none."], "caution": "Some of these results are doubtful; see the notes after them.", "structure": {"cell": {"a": 9.691, "b": 7.3, "c": 4.703, "beta": 112.41}, "sites": [["Na", "4i", 0.3359, 0, 0.6661], ["Br", "2a", 0, 0, 0], ["F", "4i", 0.1226, 0, 0.7777], ["F", "4i", 0.4245, 0, 0.2844], ["F", "8j", 0.1257, 0.1796, 0.2592]], "relaxed_in": "r²SCAN", "starting_structure": "a calculated one from the Alexandria database"}, "values": {"electron_mass_mₑ": "over 50", "electron_masses_by_direction_mₑ": {"at 2° from c": 29, "at 2° from the normal to the bc plane": "over 50", "along b": "over 50"}, "electron_density_of_states_mass_mₑ": 20, "effective_density_of_conduction_states_at_300_K_per_cm3": 2.2e+21, "conduction_bottom_at": "zone-boundary point k = (0, 0, 0.5)", "distance_to_the_next_conduction_band_of_its_spin_eV": 1.64, "distance_to_the_conduction_bottom_of_the_other_spin_eV": 1.64, "hole_mass_mₑ": 21, "hole_masses_by_direction_mₑ": {"at 22° from [101]": 12, "along b": 22, "at 18° from [10−1]": "over 50"}, "hole_density_of_states_mass_mₑ": 18, "effective_density_of_valence_states_at_300_K_per_cm3": 1.9e+21, "valence_top_at": "zone-boundary point k = (1, 0, 0)", "distance_to_the_next_valence_band_of_its_spin_eV": 0.0, "distance_to_the_valence_top_of_the_other_spin_eV": 0.0}, "ground_state": {"method": "r²SCAN", "program": "dft", "energy_above_hull_meV_per_atom": 35, "magnetic_order": "ferromagnetic", "kind_of_order_is_decided_in_this_method": false}, "notes_on_the_results": {"notes": ["Electrons, whose edge lies at the zone-boundary point k = (0, 0, 0.5): 29.2 mₑ at 2° from c, 250 at 2° from the normal to the bc plane and 480 along b, with a harmonic mean of 74. Their density-of-states mass, that of one band with both spins which would hold as many carriers as all their valleys do, is 19.9 mₑ. At the edge's own wavevector, the next band of its spin lies 1.64 eV higher. Among the states within 0.1 eV of the edge, that vertical distance is no smaller. The other spin's edge lies about 1.64 eV higher.", "Holes, whose edge lies at the zone-boundary point k = (1, 0, 0): 11.5 mₑ at 22° from [101], 22.4 along b and 110 at 18° from [10−1], with a harmonic mean of 21.3. Their density-of-states mass, that of one band with both spins which would hold as many carriers as all their valleys do, is 18.0 mₑ. At the edge's own wavevector, the next band of its spin lies 0.04 eV lower. Among the states within 0.1 eV of the edge, that vertical distance falls to zero. The other spin's edge lies at about the same level.", "The remaining notes are on the crystal's structure and ground state.", "The magnetic order is undecided, since the lowest states are too close to rank with confidence."], "on_the_method": {"known_error": "We have no test on magnets or on bands as narrow as its electrons' and holes', whose masses depend strongly on the functional, and whose real carriers often hop as small polarons."}}, "run_times": {"this_property": ["r²SCAN single point with band energies, 6 runs (11 atoms, 256 k-points, spin-polarised): from 9 s (bands at 1 k-point) to 39 s (bands at 320 k-points) on 16 vCPUs (Intel Xeon), summing to 2.2 min.", "BoltzTraP2, band interpolation and Boltzmann transport (11 atoms, 6 bands, 473 irreducible k-points): 10 s on 4 vCPUs (Intel Xeon).", "Together these used 37 vCPU-minutes."]}}